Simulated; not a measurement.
{"formula": "KLi2VO4", "space_group": "I-42m", "property": "orbital make-up of the electronic states", "method": {"name": "r²SCAN, with Löwdin's projections of the states", "program": "our DFT code", "known_error": "In our tests on 61 crystals, our DFT code and VASP agreed within 0.05 eV on a centre and 1 point on a share nine times in ten, but another choice of orbitals often changes a share by 10 to 60% of itself, and typically moves a centre by 0.1 eV, or by 0.3 for an early metal's d and 0.7 for a metal's p."}, "notes": ["Our DFT code projects the states on free atoms' orbitals, made orthogonal by Löwdin's method, and our own script averages over energy, so counts and shares are approximate.", "A shell's centre is the mean energy of the middle 80% of its filled states, over all its element's atoms, and its marks are the means around their 10% and 90% points. Its count includes its share of the bonds, so a formally empty shell has one too.", "What a shell has below the lowest energy that is counted, as in the 2s bands of N, O and F, is left out, so its count can be short.", "Energies are from the valence-band top, and states are counted down to −12 eV, or −17 for K 3p. A shell may have gaps between its marks, so its centre is a mean and needn't be a level. Weight in a distant band can pull a mark far out, and the centre too.", "The shares of the highest filled and the lowest empty state are means over any states that are degenerate with them. Those within 0.3 eV can differ, since a flatter band nearby can outweigh that state.", "The rest of the states lies in shells that aren't named, such as most elements' outer s, or in no orbital, as between the atoms. Most metals' empty p shells aren't projected on, so their neighbours' counts and shares take in part of that weight.", "The remaining notes are on the crystal's structure and ground state.", "In a chromate or an alkali metal's vanadate, the gap in r²SCAN can be too wide, as four were by 15 to 23% in our tests."], "structure": {"cell": {"a": 5.304, "c": 7.069}, "sites": [["K", "2a", 0, 0, 0], ["Li", "4d", 0, 0.5, 0.25], ["V", "2b", 0, 0, 0.5], ["O", "8i", 0.1843, 0.1843, 0.3561]], "relaxed_in": "r²SCAN", "starting_structure": "a calculated one from the Alexandria database"}, "values": {"filled_shells": {"K 3p": {"electrons_per_atom": 6.0, "centre_eV": -10.57, "lower_mark_eV": -10.7, "upper_mark_eV": -10.5}, "V 3d": {"electrons_per_atom": 3.0, "centre_eV": -2.6, "lower_mark_eV": -3.1, "upper_mark_eV": -1.9}, "O 2p": {"electrons_per_atom": 5.0, "centre_eV": -1.5, "lower_mark_eV": -2.9, "upper_mark_eV": -0.2}}, "shares_within_0.3_eV_of_the_valence_band_top_percent": {"O 2p": 97, "the rest": 2}, "shares_within_0.3_eV_of_the_conduction_band_bottom_percent": {"V 3d": 70, "O 2p": 24, "the rest": 6}, "shares_of_the_highest_filled_state_percent": {"O 2p": 98, "the rest": 2}, "shares_of_the_lowest_empty_state_percent": {"V 3d": 72, "O 2p": 17, "the rest": 10}}, "ground_state": {"method": "r²SCAN", "program": "our DFT code", "energy_above_hull_meV_per_atom": 48, "magnetic_order": "none"}, "notes_on_the_results": {"notes": ["The highest energy at which K 3p holds most of the states is −10.43 eV, and the next band begins 7.20 eV above that."]}, "run_times": {"this_property": ["Our DFT code, r²SCAN single point with density of states (8 atoms, 7×7×7 k-mesh, 15×15×15 k-mesh for the density of states): 17 s on 16 vCPUs (Intel Xeon)."]}}